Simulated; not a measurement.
{"material": "In₀.₁₂₅Al₀.₁₂₅Ga₀.₇₅N/GaN on GaN(0001)", "family": "junctions of wurtzite nitrides and oxides", "design": {"substrate": "GaN", "face": "0001", "first": "In0.125Al0.125Ga0.75N", "second": "GaN"}, "junction": "In₀.₁₂₅Al₀.₁₂₅Ga₀.₇₅N/GaN on GaN(0001)", "substrate": "GaN", "face": "0001", "method": "VASP 6.6.1, with our DFT code for larger cells. Each layer is strained to the substrate's lattice and relaxed in r²SCAN+rVV10. Its band edges are HSE06's, plus the shift that spin–orbit coupling gives the valence edge in r²SCAN. A superlattice of the two, relaxed in r²SCAN, lines them up. An alloy's conduction edge is the centre of its lowest unfolded valley. For the first layer, our DFT code then relaxed the small cell and several random ones of 256 atoms in r²SCAN+rVV10, under the same strain, and calculated their levels in HSE06. The random cells' mean edges take the place of the small cell's. They are lined up with that cell by the mean potential at their atoms. The two programs' energies are matched at the small cell's highest filled and lowest empty levels, and our DFT code's unfolded weights are scaled to match VASP's in the small cell. The superlattice, the spin–orbit shift and the structures that are shown are the small cell's.", "check_against_measurements": {"summary": "Against ten measured wurtzite junctions, all with GaN or ZnO as one side, changes in the barrier for holes were worse than predicting none. That comes from ScAlN on GaN, which missed a second-hand value (Jin et al., 2020, as quoted by Lonergan et al., 2026) by 0.79 eV. Our DFT code gives the same barrier within 0.01, and the cause is unchecked. Scandium was left out of these rules after that was seen. The other nine missed by 0.07 on average, where their measured barriers average only 0.11 and none is over 0.25, so they miss the bar too. Of four barriers for electrons, two came out at about half the measured value, and one at over twice it. Larger barriers are unchecked, and the gaps weren't scored.", "properties": {"barrier for electrons": {"bar": "missed, with only four measured junctions against the six needed, which were 0.18 eV off on barriers that average 0.33", "least_change_taken_as_resolved": "0.35 eV"}, "barrier for holes": {"bar": "missed, with an error in a change of 0.25 eV, or 0.09 without one junction with scandium, where predicting no change has 0.17 and the bar is half of that", "least_change_taken_as_resolved": "0.35 eV"}}, "failed": {"barrier for holes, counting one junction with scandium, which was then left out of the family": "an error in a change of 0.25 eV, against a bar of 0.09 and 0.17 for predicting no change"}}, "limits": "The atoms are at rest and the interfaces abrupt. Each layer is taken as coherent and uniform, whether or not it could be grown so. This method's gaps are mostly too small, by up to about 0.3 eV in cubic III–V compounds, 0.5 in cubic II–VI ones and 0.9 in ZnO, so it can close a narrow gap that is really open. On this polar face the layers' polarisation gives them fields. The barriers are the steps at the interfaces, without those. The random cells' standard errors are only from the scatter between them, and their edges aren't known to have converged with their size. The line-up is the mean over two cuts of the alloy's cell, of which the first is shown. The check against measurements was made without the larger cells, so it doesn't test that step.", "definition": "A barrier is the step in energy that a carrier meets in passing from the first layer into the second, as the mean of the superlattice's two interfaces. For electrons it is the second layer's conduction edge less the first's, and for holes the first layer's valence edge less the second's.", "barriers_eV": {"HSE06": {"electrons": 0.207, "holes": 0.028}, "HSE06 with spin–orbit coupling": {"electrons": 0.207, "holes": 0.026}}, "alignment_as_calculated": "of type I, with both carriers in the first layer, though its smaller barrier is near enough to zero for the method's error to change the type", "fields_along_0001_in_the_superlattices_layers_MV_per_cm": [-1.0, 0.4], "first_layer": {"material": "In0.125Al0.125Ga0.75N", "cell": "one special quasirandom structure of 32 atoms, and 6 random cells of 256 for its edges", "unstrained_a_by_Vegards_law_A": 3.217, "mean_strain_in_plane_percent": -1.09, "strain_along_growth_axis_percent": 0.68, "mean_tensile_stress_in_plane_GPa": -4.8, "mean_bond_lengths_A": {"Al–N": 1.897, "Ga–N": 1.946, "In–N": 2.09}, "band_gap_eV": {"HSE06": 2.989, "HSE06 with spin–orbit coupling": 2.99}, "standard_errors_of_the_random_cells_mean_eV": {"valence_edge": 0.007, "conduction_edge": 0.002, "gap": 0.008}, "small_cells_HSE06_valleys_above_its_own_conduction_edge_eV": {"Γ": [0.0], "U": [2.18, 2.21, 2.2], "K": [3.02], "M": [3.27, 3.26, 3.31]}, "small_cells_r2SCAN_splitting_of_top_two_valence_bands_by_strain_and_its_low_symmetry_eV": 0.035, "small_cells_own_highest_level_above_the_valence_edge_eV": 0.068, "structure_before_relaxing": {"cell_A": [[6.364, 0.0, 0.0], [-3.182, 5.511, 0.0], [0.0, 0.0, 10.511]], "symbols": ["In", "N", "Al", "N", "Ga", "N", "Ga", "N", "Al", "N", "Ga", "N", "Ga", "N", "Ga", "N", "Ga", "N", "Ga", "N", "Ga", "N", "In", "N", "Ga", "N", "Ga", "N", "Ga", "N", "Ga", "N"], "positions_A": [[0.0, 1.837, 1.314], [0.0, 1.837, 3.285], [1.591, 0.919, 3.942], [1.591, 0.919, 0.657], [0.0, 1.837, 6.569], [0.0, 1.837, 8.54], [1.591, 0.919, 9.197], [1.591, 0.919, 5.912], [-1.591, 4.593, 1.314], [-1.591, 4.593, 3.285], [0.0, 3.674, 3.942], [0.0, 3.674, 0.657], [-1.591, 4.593, 6.569], [-1.591, 4.593, 8.54], [0.0, 3.674, 9.197], [0.0, 3.674, 5.912], [3.182, 1.837, 1.314], [3.182, 1.837, 3.285], [4.773, 0.919, 3.942], [4.773, 0.919, 0.657], [3.182, 1.837, 6.569], [3.182, 1.837, 8.54], [4.773, 0.919, 9.197], [4.773, 0.919, 5.912], [1.591, 4.593, 1.314], [1.591, 4.593, 3.285], [3.182, 3.674, 3.942], [3.182, 3.674, 0.657], [1.591, 4.593, 6.569], [1.591, 4.593, 8.54], [3.182, 3.674, 9.197], [3.182, 3.674, 5.912]]}, "structure_after_relaxing": {"cell_A": [[6.364, 0.0, 0.0], [-3.182, 5.511, 0.0], [0.0, 0.0, 10.513]], "symbols": ["In", "N", "Al", "N", "Ga", "N", "Ga", "N", "Al", "N", "Ga", "N", "Ga", "N", "Ga", "N", "Ga", "N", "Ga", "N", "Ga", "N", "In", "N", "Ga", "N", "Ga", "N", "Ga", "N", "Ga", "N"], "positions_A": [[0.032, 1.855, 1.386], [0.032, 1.817, 3.498], [1.598, 0.896, 3.974], [1.685, 0.83, 0.604], [0.026, 1.839, 6.524], [0.102, 1.893, 8.477], [1.607, 0.919, 9.166], [1.603, 0.894, 5.861], [-1.58, 4.604, 1.295], [-1.59, 4.639, 3.227], [-0.02, 3.696, 3.978], [-0.034, 3.801, 0.609], [-1.596, 4.592, 6.568], [-1.6, 4.589, 8.524], [0.007, 3.686, 9.165], [-0.01, 3.688, 5.917], [3.159, 1.836, 1.359], [3.131, 1.817, 3.328], [4.75, 0.907, 3.985], [4.682, 0.872, 0.774], [3.162, 1.849, 6.531], [3.086, 1.905, 8.462], [4.765, 0.918, 9.189], [4.767, 0.911, 5.944], [1.579, 4.578, 1.347], [1.581, 4.582, 3.306], [3.193, 3.681, 3.924], [3.215, 3.692, 0.686], [1.601, 4.569, 6.544], [1.605, 4.478, 8.474], [3.179, 3.67, 9.205], [3.196, 3.68, 5.873]]}}, "second_layer": {"material": "GaN", "cell": "four atoms", "unstrained_a_by_Vegards_law_A": 3.182, "mean_strain_in_plane_percent": 0.0, "strain_along_growth_axis_percent": -0.0, "mean_tensile_stress_in_plane_GPa": 0.0, "mean_bond_lengths_A": {"Ga–N": 1.947}, "band_gap_eV": {"HSE06": 3.224, "HSE06 with spin–orbit coupling": 3.223}, "HSE06_valleys_above_conduction_edge_eV": {"Γ": [-0.0], "U": [2.18, 2.18, 2.18], "K": [3.11], "M": [3.15, 3.15, 3.15]}, "r2SCAN_splitting_of_top_two_valence_bands_eV": 0.004, "structure_before_relaxing": {"cell_A": [[3.182, 0.0, 0.0], [-1.591, 2.756, 0.0], [0.0, 0.0, 5.181]], "symbols": ["Ga", "N", "Ga", "N"], "positions_A": [[0.0, 1.837, 1.295], [0.0, 1.837, 3.238], [1.591, 0.919, 3.886], [1.591, 0.919, 0.648]]}, "structure_after_relaxing": {"cell_A": [[3.182, 0.0, 0.0], [-1.591, 2.756, 0.0], [0.0, 0.0, 5.181]], "symbols": ["Ga", "N", "Ga", "N"], "positions_A": [[0.0, 1.837, 1.291], [0.0, 1.837, 3.243], [1.591, 0.919, 3.881], [1.591, 0.919, 0.652]]}}, "superlattice_before_relaxing": {"cell_A": [[6.364, 0.0, 0.0], [-3.182, 5.511, 0.0], [0.0, 0.0, 31.313]], "symbols": ["In", "N", "Al", "N", "Ga", "N", "Ga", "N", "Al", "N", "Ga", "N", "Ga", "N", "Ga", "N", "Ga", "N", "Ga", "N", "Ga", "N", "In", "N", "Ga", "N", "Ga", "N", "Ga", "N", "Ga", "N", "In", "N", "Al", "N", "Al", "N", "Ga", "N", "Ga", "N", "Ga", "N", "Ga", "N", "Ga", "N", "Ga", "N", "Ga", "N", "Ga", "N", "Ga", "N", "Ga", "N", "Ga", "N", "Ga", "N", "Ga", "N", "Ga", "N", "Ga", "N", "Ga", "N", "Ga", "N", "Ga", "N", "Ga", "N", "Ga", "N", "Ga", "N", "Ga", "N", "Ga", "N", "Ga", "N", "Ga", "N", "Ga", "N", "Ga", "N", "Ga", "N", "Ga", "N"], "positions_A": [[0.032, 1.855, 1.386], [0.032, 1.817, 3.498], [1.598, 0.896, 3.974], [1.685, 0.83, 0.604], [0.026, 1.839, 6.524], [0.102, 1.893, 8.477], [1.607, 0.919, 9.166], [1.603, 0.894, 5.861], [-1.58, 4.604, 1.295], [-1.59, 4.639, 3.227], [-0.02, 3.696, 3.978], [-0.034, 3.801, 0.609], [-1.596, 4.592, 6.568], [-1.6, 4.589, 8.524], [0.007, 3.686, 9.165], [-0.01, 3.688, 5.917], [3.159, 1.836, 1.359], [3.131, 1.817, 3.328], [4.75, 0.907, 3.985], [4.682, 0.872, 0.774], [3.162, 1.849, 6.531], [3.086, 1.905, 8.462], [4.765, 0.918, 9.189], [4.767, 0.911, 5.944], [1.579, 4.578, 1.347], [1.581, 4.582, 3.306], [3.193, 3.681, 3.924], [3.215, 3.692, 0.686], [1.601, 4.569, 6.544], [1.605, 4.478, 8.474], [3.179, 3.67, 9.205], [3.196, 3.68, 5.873], [0.032, 1.855, 11.899], [0.032, 1.817, 14.012], [1.598, 0.896, 14.487], [1.685, 0.83, 11.117], [-1.58, 4.604, 11.808], [-1.59, 4.639, 13.74], [-0.02, 3.696, 14.491], [-0.034, 3.801, 11.122], [3.159, 1.836, 11.872], [3.131, 1.817, 13.842], [4.75, 0.907, 14.499], [4.682, 0.872, 11.288], [1.579, 4.578, 11.86], [1.581, 4.582, 13.819], [3.193, 3.681, 14.437], [3.215, 3.692, 11.2], [0.0, 1.837, 17.061], [-0.0, 1.837, 19.013], [1.591, 0.919, 19.651], [1.591, 0.919, 16.422], [0.0, 1.837, 22.242], [-0.0, 1.837, 24.194], [1.591, 0.919, 24.832], [1.591, 0.919, 21.603], [0.0, 1.837, 27.422], [-0.0, 1.837, 29.374], [1.591, 0.919, 30.013], [1.591, 0.919, 26.784], [-1.591, 4.593, 17.061], [-1.591, 4.593, 19.013], [-0.0, 3.674, 19.651], [0.0, 3.674, 16.422], [-1.591, 4.593, 22.242], [-1.591, 4.593, 24.194], [-0.0, 3.674, 24.832], [0.0, 3.674, 21.603], [-1.591, 4.593, 27.422], [-1.591, 4.593, 29.374], [-0.0, 3.674, 30.013], [0.0, 3.674, 26.784], [3.182, 1.837, 17.061], [3.182, 1.837, 19.013], [4.773, 0.919, 19.651], [4.773, 0.919, 16.422], [3.182, 1.837, 22.242], [3.182, 1.837, 24.194], [4.773, 0.919, 24.832], [4.773, 0.919, 21.603], [3.182, 1.837, 27.422], [3.182, 1.837, 29.374], [4.773, 0.919, 30.013], [4.773, 0.919, 26.784], [1.591, 4.593, 17.061], [1.591, 4.593, 19.013], [3.182, 3.674, 19.651], [3.182, 3.674, 16.422], [1.591, 4.593, 22.242], [1.591, 4.593, 24.194], [3.182, 3.674, 24.832], [3.182, 3.674, 21.603], [1.591, 4.593, 27.422], [1.591, 4.593, 29.374], [3.182, 3.674, 30.013], [3.182, 3.674, 26.784]]}, "superlattice_after_relaxing": {"cell_A": [[6.364, 0.0, 0.0], [-3.182, 5.511, 0.0], [0.0, 0.0, 31.313]], "symbols": ["In", "N", "Al", "N", "Ga", "N", "Ga", "N", "Al", "N", "Ga", "N", "Ga", "N", "Ga", "N", "Ga", "N", "Ga", "N", "Ga", "N", "In", "N", "Ga", "N", "Ga", "N", "Ga", "N", "Ga", "N", "In", "N", "Al", "N", "Al", "N", "Ga", "N", "Ga", "N", "Ga", "N", "Ga", "N", "Ga", "N", "Ga", "N", "Ga", "N", "Ga", "N", "Ga", "N", "Ga", "N", "Ga", "N", "Ga", "N", "Ga", "N", "Ga", "N", "Ga", "N", "Ga", "N", "Ga", "N", "Ga", "N", "Ga", "N", "Ga", "N", "Ga", "N", "Ga", "N", "Ga", "N", "Ga", "N", "Ga", "N", "Ga", "N", "Ga", "N", "Ga", "N", "Ga", "N"], "positions_A": [[0.0, 1.84, 1.364], [0.033, 1.821, 3.482], [1.604, 0.905, 3.962], [1.679, 0.828, 0.645], [0.032, 1.846, 6.522], [0.106, 1.896, 8.477], [1.611, 0.92, 9.163], [1.608, 0.904, 5.852], [-1.583, 4.607, 1.326], [-1.587, 4.644, 3.243], [-0.01, 3.702, 3.964], [-0.041, 3.803, 0.654], [-1.592, 4.598, 6.555], [-1.595, 4.592, 8.515], [0.009, 3.69, 9.162], [-0.003, 3.692, 5.908], [3.174, 1.829, 1.337], [3.147, 1.817, 3.313], [4.758, 0.916, 3.992], [4.673, 0.87, 0.629], [3.166, 1.855, 6.529], [3.09, 1.908, 8.461], [4.769, 0.92, 9.187], [4.773, 0.918, 5.949], [1.58, 4.602, 1.325], [1.587, 4.602, 3.29], [3.193, 3.685, 3.912], [3.217, 3.697, 0.717], [1.605, 4.573, 6.54], [1.608, 4.481, 8.472], [3.185, 3.674, 9.199], [3.197, 3.684, 5.866], [0.037, 1.856, 11.896], [0.033, 1.814, 14.009], [1.598, 0.896, 14.49], [1.687, 0.827, 11.117], [-1.58, 4.603, 11.811], [-1.593, 4.636, 13.749], [-0.017, 3.691, 14.493], [-0.034, 3.801, 11.123], [3.16, 1.835, 11.869], [3.128, 1.815, 13.84], [4.748, 0.903, 14.482], [4.684, 0.871, 11.289], [1.583, 4.576, 11.857], [1.582, 4.575, 13.817], [3.188, 3.675, 14.447], [3.219, 3.692, 11.197], [0.005, 1.824, 17.034], [0.001, 1.83, 18.996], [1.587, 0.915, 19.654], [1.601, 0.897, 16.381], [-0.003, 1.834, 22.246], [-0.003, 1.836, 24.198], [1.588, 0.919, 24.841], [1.588, 0.916, 21.606], [-0.0, 1.84, 27.448], [-0.001, 1.842, 29.412], [1.605, 0.91, 30.021], [1.587, 0.922, 26.794], [-1.597, 4.59, 17.073], [-1.596, 4.588, 19.02], [-0.002, 3.665, 19.648], [-0.007, 3.68, 16.437], [-1.592, 4.59, 22.246], [-1.591, 4.593, 24.198], [-0.001, 3.673, 24.841], [-0.002, 3.669, 21.602], [-1.597, 4.592, 27.425], [-1.601, 4.591, 29.369], [-0.006, 3.697, 30.026], [-0.001, 3.674, 26.795], [3.174, 1.829, 17.057], [3.177, 1.833, 19.01], [4.773, 0.915, 19.645], [4.761, 0.906, 16.431], [3.181, 1.832, 22.246], [3.181, 1.834, 24.199], [4.772, 0.918, 24.844], [4.771, 0.916, 21.6], [3.179, 1.845, 27.428], [3.178, 1.852, 29.378], [4.755, 0.915, 30.011], [4.773, 0.921, 26.799], [1.592, 4.585, 17.067], [1.591, 4.585, 19.016], [3.179, 3.667, 19.659], [3.185, 3.67, 16.408], [1.587, 4.591, 22.244], [1.587, 4.594, 24.197], [3.18, 3.674, 24.832], [3.18, 3.67, 21.61], [1.593, 4.59, 27.432], [1.597, 4.589, 29.383], [3.185, 3.679, 30.052], [3.179, 3.676, 26.781]]}, "run_times": ["r²SCAN+rVV10 relaxation of the 32-atom cell in our DFT code (32 atoms): 22 s on 16 vCPUs (AMD EPYC).", "HSE06 levels of the 32-atom cell in our DFT code (32 atoms): 30 s on 16 vCPUs (AMD EPYC).", "r²SCAN+rVV10 relaxation of a random cell of 256 atoms in our DFT code, 6 runs (256 atoms): 197 to 238 s each on 32 vCPUs (AMD EPYC, Intel Xeon).", "HSE06 levels of a random cell of 256 atoms in our DFT code, 6 runs (256 atoms): 15 to 24 s each on one H200."]}